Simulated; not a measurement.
{"formula": "Cd2TeS", "space_group": "R3m", "property": "electronic permittivity and Born charges", "method": {"name": "HSE06 perturbation theory, with the ions held, on the structure from r²SCAN+rVV10", "program": "dft", "known_error": "In our tests of HSE06 on 19 crystals without moments, the electronic permittivity was typically 2% from the measured one, and at worst 35% too low."}, "notes": ["The indices and the reflectance, at normal incidence, hold well below the gap and above the vibrations, and the polarisability is by Clausius and Mossotti's relation. A single permittivity is a mean over directions, and the single index and the reflectance follow from the mean electronic permittivity. The principal indices are listed lowest first, and the birefringence is their spread.", "Tensors have x along a and y in the plane of a and b, and a Born tensor is that of the atom at its site's listed position, with a row for each direction of the field. An element's sites are numbered in the structure's order.", "The structure's stability wasn't tested in HSE06.", "The remaining notes are on the crystal's structure and ground state.", "The ground state's two gaps alone don't show whether spin–orbit coupling has inverted the bands.", "With spin–orbit coupling a gap in r²SCAN+rVV10 is usually too narrow, unless the bands are inverted, so it needn't be nearer the real one than the gap without."], "caution": "Some of these results are doubtful; see the notes after them.", "values": {"electronic_permittivity": 6.27, "refractive_index": 2.5, "principal_refractive_indices": [2.493, 2.509, 2.509], "birefringence": 0.016, "reflectance_below_the_gap": 0.184, "electronic_polarisability_Å3_per_formula_unit": 18.0, "electronic_permittivity_tensor": [[6.29, 0, 0], [0, 6.29, 0], [0, 0, 6.22]], "born_charges_e": [{"site": "Cd1", "mean": 2.13, "tensor": [[2.1, 0, 0], [0, 2.1, 0], [0, 0, 2.17]]}, {"site": "Cd2", "mean": 2.32, "tensor": [[2.31, 0, 0], [0, 2.31, 0], [0, 0, 2.34]]}, {"site": "Te", "mean": -1.97, "tensor": [[-1.96, 0, 0], [0, -1.96, 0], [0, 0, -1.98]]}, {"site": "S", "mean": -2.48, "tensor": [[-2.45, 0, 0], [0, -2.45, 0], [0, 0, -2.52]]}]}, "structure": {"cell": {"a": 4.365, "c": 21.5}, "sites": [["Cd", "3a", 0, 0, 0], ["Cd", "3a", 0, 0, 0.4827], ["Te", "3a", 0, 0, 0.6138], ["S", "3a", 0, 0, 0.1175]], "relaxed_in": "r²SCAN+rVV10", "starting_structure": "a calculated one from the Alexandria database"}, "ground_state": {"method": "r²SCAN+rVV10", "program": "dft", "energy_above_hull_meV_per_atom": 52, "magnetic_order": "none"}, "notes_on_the_results": {"notes": ["Those differ slightly, which adds to the error of any difference between the runs, and can by itself fail a check.", "The field's first k-mesh was too coarse, so HSE06's response is from a finer one.", "Where the gap without exact exchange is narrow or closed, as it is here, HSE06's electronic permittivity can be far off.", "Spin–orbit coupling more than halves the gap in r²SCAN+rVV10, so these values, which leave it out, may be far off.", "The remaining notes are on the crystal's structure and ground state.", "Another structure of this formula, one from Alexandria in space group I-42d, lies 33 meV per atom below the crystal.", "In r²SCAN+rVV10, a gap as narrow as this crystal's is often half the real one, or less."]}, "run_times": {"this_property": ["HSE06 single point (4 atoms, 64 k-points): 7 s on 16 vCPUs (AMD EPYC).", "HSE06 DFPT permittivity and Born charges with their ground state (4 atoms, 64 k-points): 3.2 min on 16 vCPUs (AMD EPYC).", "HSE06 DFPT permittivity and Born charges with their ground state (4 atoms, 256 k-points, further k-points of its own for the field's response): 2.2 min on 32 vCPUs (Intel Xeon).", "Together these used 2.0 vCPU-hours."]}}